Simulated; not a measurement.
{"formula": "Y2SnF8", "space_group": "C2/m", "property": "spin–orbit splittings at the band edges", "method": {"name": "r²SCAN with spin–orbit coupling", "program": "dft", "known_error": "In our tests on 11 semiconductors with no atom heavier than tellurium, r²SCAN's split-off energies were typically 5% under the measured ones (in Carrier and Wei, arXiv:cond-mat/0403409), while its gaps are usually too narrow, and its spin splittings have had only one test against measurement (Sakano et al., arXiv:1205.3005)."}, "notes": ["The bands, and so the gap, were made self-consistent with spin–orbit coupling, with no atom moved.", "The crystal has an inversion, which with time reversal keeps every level twofold, so no band's spins are split.", "Coordinates of k are in the reciprocal axes of the conventional cell.", "The remaining notes are on the crystal's structure and ground state.", "The gap of a halide in r²SCAN is typically 25 to 35% too narrow, by our tests."], "structure": {"cell": {"a": 6.895, "b": 10.223, "c": 4.235, "beta": 102.14}, "sites": [["Y", "4g", 0, 0.3207, 0], ["Sn", "2c", 0, 0, 0.5], ["F", "4h", 0, 0.246, 0.5], ["F", "4i", 0.3792, 0, 0.7074], ["F", "8j", 0.191, 0.1364, 0.0766]], "relaxed_in": "r²SCAN", "starting_structure": "a calculated one from the Alexandria database"}, "values": {"r²SCAN_gap_without_the_coupling_eV": 5.19, "r²SCAN_gap_with_the_coupling_eV": 5.12, "valence_top_at": "near k = (0.04, 1, 0.19)", "conduction_bottom_at": "zone-boundary point k = (0, 0, 0.5)", "valence_spin_splitting_meV": 0, "valence_spin_splitting_coefficient_α_eV_Å": 0, "conduction_spin_splitting_meV": 0, "conduction_spin_splitting_coefficient_α_eV_Å": 0}, "ground_state": {"method": "r²SCAN", "program": "dft", "energy_above_hull_meV_per_atom": 66, "magnetic_order": "none"}, "notes_on_the_results": {"notes": ["Without the coupling, neither edge is a threefold level that lies clear of the other bands, so no split-off energy is given."]}, "run_times": {"this_property": ["r²SCAN+SOC single point with band energies (11 atoms, 80 k-points, with a search for the band edges over many further k-points): 8 s on 16 vCPUs (AMD EPYC)."]}}